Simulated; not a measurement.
{"formula": "Pt7Al3", "space_group": "C2/m", "property": "plasma frequency and Fermi velocity", "method": {"name": "r²SCAN", "program": "The DFT code and BoltzTraP2 26.3.1", "known_error": "In our tests on 28 metals, its plasma frequencies missed the measured ones by 13% in the median and were mostly too high, most of all in the magnets Fe and FeSn, at 1.7 and 2.6 times the measured."}, "notes": ["BoltzTraP2 interpolated the bands from 1130 irreducible k-points. The sums over the Fermi surface are at 300 K, without spin–orbit coupling. The plasma frequency is Drude's, unscreened. All electrons are taken to have one mean free path λ, which isn't calculated. Correlations that make electrons heavier are left out."], "values": {"plasma_frequency_eV": 3.35, "rms_fermi_velocity_1e5_m_per_s": 4.09, "resistivity_times_mean_free_path_1e-16_ohm_m2": 19.8, "lowest_plasma_frequency_eV": 2.98, "highest_plasma_frequency_eV": 3.91, "resistivity_times_mean_free_path_along_best_axis_1e-16_ohm_m2": 15.6, "resistivity_times_mean_free_path_along_worst_axis_1e-16_ohm_m2": 24.7}, "structure": {"cell": {"a": 13.775, "b": 4.06, "c": 5.42, "beta": 104.15}, "sites": [["Pt", "2a", 0, 0, 0], ["Pt", "4i", 0.2083, 0, 0.6376], ["Pt", "4i", 0.3765, 0, 0.1171], ["Pt", "4i", 0.418, 0, 0.6432], ["Al", "2c", 0, 0, 0.5], ["Al", "4i", 0.1932, 0, 0.1505]], "relaxed_in": "r²SCAN", "starting_structure": "a calculated one from the Alexandria database"}, "ground_state": {"method": "r²SCAN", "program": "dft", "energy_above_hull_meV_per_atom": 23, "magnetic_order": "none"}, "notes_on_the_results": {"notes": ["The plasma frequency is 3.91 eV normal to the bc plane, 3.09 along b and 2.98 along c, with a root mean square of 3.35. On their own k-mesh, these sums have 0.38 states per eV and atom at the Fermi level.", "The resistivity times λ is 15.6 × 10⁻¹⁶ Ω m² at 7° from the normal to the bc plane, 21.4 along b and 24.7 at 7° from c, with a harmonic mean of 19.8."]}, "run_times": {"this_property": ["r²SCAN single point with band energies, 5 runs (10 atoms, 360 k-points): from 11 s (bands at 152 k-points) to 21 s (bands at 1,130 k-points) on 16 vCPUs (AMD EPYC), summing to 81 s.", "BoltzTraP2, band interpolation and Boltzmann transport, 3 runs (10 atoms, 5 bands): from 3 s (152 irreducible k-points) to 6 s (1,130 irreducible k-points) on 4 vCPUs (AMD EPYC), summing to 12 s.", "Together these used 22 vCPU-minutes."]}}